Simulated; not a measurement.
{"formula": "Tl3PuS3", "space_group": "P2_1/m", "property": "magnetic ordering temperature, exchange couplings and magnons", "method": {"name": "r²SCAN+rVV10 fit to collinear orders' energies, with a classical Monte Carlo", "program": "The DFT code and UppASD 6.0.2", "known_error": "Our tests had too few crystals with such spins to give its error."}, "notes": ["These values belong to the calculated collinear order, which may well not be the real one, and another order would have others.", "The couplings are from the energies of collinear orders, with the relaxed crystal held. 12 runs were made, in cells of up to 28 atoms. The k-meshes have 24 to 48 points.", "The Curie–Weiss temperature is much rougher than an ordering temperature, and can have the wrong sign where couplings compete.", "With the same couplings, quantum spins S would have mean-field and Curie–Weiss temperatures (S + 1)/S times as large as these classical ones.", "The remaining notes are on the crystal's structure and ground state.", "A partly filled 5f shell has several states in r²SCAN, and a calculation can end in one that is up to 0.1 eV per atom above the lowest, with another gap and another ranking of the magnetic orders.", "r²SCAN puts the filled 5f levels of plutonium too high and the empty ones too low, so the real gap may be much wider than r²SCAN's.", "The ground state's two gaps alone don't show whether spin–orbit coupling has inverted the bands.", "With spin–orbit coupling a gap in r²SCAN+rVV10 is usually too narrow, unless the bands are inverted, so it needn't be nearer the real one than the gap without.", "r²SCAN+rVV10 can choose the wrong magnetic order, or give one to a crystal that really has none."], "caution": "Some of these results are doubtful; see the notes after them.", "structure": {"cell": {"a": 8.497, "b": 4.136, "c": 11.75, "beta": 97.42}, "sites": [["Tl", "2e", 0.105, 0.25, 0.3521], ["Tl", "2e", 0.1811, 0.25, 0.8555], ["Tl", "2e", 0.6683, 0.25, 0.884], ["Pu", "2e", 0.6117, 0.25, 0.3825], ["S", "2e", 0.1676, 0.25, 0.6037], ["S", "2e", 0.6117, 0.25, 0.6198], ["S", "2e", 0.577, 0.25, 0.1459]], "relaxed_in": "r²SCAN+rVV10", "starting_structure": "a calculated one from the Alexandria database"}, "values": {"curie_temperature_K": null}, "ground_state": {"method": "r²SCAN+rVV10", "program": "dft", "energy_above_hull_meV_per_atom": 0, "magnetic_order": "ferromagnetic", "kind_of_order_is_decided_in_this_method": false}, "notes_on_the_results": {"notes": ["The fit is too poor for any of the figures below to be given as a value. Such a misfit comes from couplings of more than two spins, from orbitals that are filled differently in different orders, or from longer couplings than could be fitted.", "They are fitted to E = −Σ J e·e over pairs of unit vectors, so a positive J favours parallel spins. There are 4 couplings, out to 9.2 Å, which take in those of longer bonds. Of the couplings, 3 are too small to tell from none, and taken as none. The fit has no separate term for 2 bonds within that reach, the shortest at 7.15 Å, so their couplings are either missing or taken in by others. The model lacks a coupling between spins two steps apart along a row of neighbours, at 8.3 Å, which no order in a merely doubled cell can show. The fit misses the energies by 4.2 meV per spin, where those energies span 19 meV per spin. The spins are Pu 5.0 μB, by the orders' net moments. Spin–orbit coupling is left out, and the functional describes the f moments of Pu badly, so what follows may be far from the truth.", "The chief couplings in meV, each with the first atom's number of such neighbours: Pu–Pu +6.73 (2 at 4.11 Å).", "All of one atom's couplings add up to: Pu +13.5 meV.", "In the model this order is stable against every small turn, so no spiral, canting or other order lies lower.", "In a classical Monte Carlo (UppASD) it orders at 1.6 K, against 52 K in mean field. Its couplings of over a twentieth of the strongest join the spins only into chains. The Monte Carlo's figure then rests on what little holds the order together, and on the shape of the sample that was simulated, so it isn't given as a value. Whether and where the real crystal orders would also depend on quantum fluctuations and on the anisotropy, which is left out. The Curie–Weiss temperature is +52 K for these classical spins.", "Magnons, by UppASD's linear spin-wave theory without anisotropy: their band is 11 meV wide, and some spins twist almost freely, at least in one direction, so no stiffness is given for the long waves.", "The remaining notes are on the crystal's structure and ground state.", "The ground state's moments on plutonium are the spins alone, without the orbital moments that spin–orbit coupling brings. The real moments on plutonium, and their order, may be quite different, or they may vanish.", "The magnetic order is undecided, since the lowest states are too close to rank with confidence.", "The gap depends on the order: in r²SCAN+rVV10 and on the same k-points, another state, with opposed spins and no net moment, has a gap that is 0.23 eV wider."]}, "run_times": {"this_property": ["r²SCAN+rVV10 single point, 12 runs (spin-polarised): from 56 s (14 atoms, 48 k-points) to 4.2 min (28 atoms, 24 k-points) on 16 vCPUs (Intel Xeon), summing to 32 min.", "UppASD, classical Heisenberg Monte Carlo temperature scan with the model's ground state and spin waves (2 spins and 2 couplings per cell, supercells of some thousands of spins): 30 s on 16 vCPUs (Intel Xeon).", "Together these used 8.5 vCPU-hours."]}}